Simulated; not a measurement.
{"formula": "Y2ZrCu6", "space_group": "P6/mmm", "property": "relaxed structure and formation energy", "method": {"name": "r²SCAN", "program": "dft", "known_error": "On alloys and other crystals with few anions or none in our tests, it missed measured formation enthalpies by 0.05 eV per atom and volumes by 1.5% on average. Its competing phases and elements may have used any of our builds. Put on one zero, their energies agreed within 0.13 meV per atom in nine of ten, but about one magnetic run in fifty ended in another state."}, "notes": ["A learned potential took the relaxation's first steps, and DFT finished it. No distortion of lower symmetry was looked for, except any that an order of spins or orbitals brings, so the crystal may be unstable against one.", "The hull is built from a list of measured and predicted phases of these elements, in the same method. Most of those were relaxed by a learned potential and then loosely by DFT, which in a few left the potential's cell as it was.", "In our tests the cohesive energies of 22 transition metals missed by 0.4 eV per atom on average, and a compound carries its elements' errors in proportion.", "The states at the Fermi level are averaged over about 0.1 eV.", "The formation energy is relative to hcp Y (ferromagnetic in r²SCAN, unlike the real metal; the moments lower that metal by about 40 meV per Y atom), ω-Zr (lower in r²SCAN than its usual form) and fcc Cu.", "Our list of phases has no other structure of this formula, so none was compared."], "structure": {"cell": {"a": 7.286, "c": 3.347}, "sites": [["Y", "2c", "1/3", "2/3", 0], ["Zr", "1a", 0, 0, 0], ["Cu", "6k", 0.3293, 0, 0.5]], "relaxed_in": "r²SCAN", "before_relaxation": {"source": "a calculated one from the Alexandria database", "space_group": "P6/mmm", "cell": {"a": 7.441, "c": 3.249}, "sites": [["Y", "2c", "1/3", "2/3", 0], ["Zr", "1a", 0, 0, 0], ["Cu", "6k", 0.3295, 0, 0.5]]}}, "values": {"formation_energy_eV_per_atom": -0.162, "energy_above_hull_meV_per_atom": 62, "cohesive_energy_eV_per_atom": 4.31, "band_gap_eV": 0.0, "states_at_fermi_level_per_eV_per_atom": 0.64, "unenhanced_sommerfeld_coefficient_mJ_per_K2_per_mol_of_atoms": 1.52, "density_g_per_cm3": 7.02, "volume_Å3_per_atom": 17.1, "magnetic_order": "none", "dimensions_of_bonding": 3, "is_polar": false, "nearest_neighbours_Å": {"Cu–Cu": 2.4, "Zr–Cu": 2.93, "Y–Cu": 2.96}, "neighbours": {"Y": "12 Cu at 2.96 Å and 2 Y at 3.35 Å", "Zr": "12 Cu at 2.93 Å and 2 Zr at 3.35 Å", "Cu": "3 Cu (2 at 2.40 and 1 at 2.49 Å), 2 Zr at 2.93 Å and 4 Y at 2.96 Å"}, "lowest_mixture_of_other_formulas": [{"formula": "YCu2", "space_group": "Imma", "share_of_atoms": 0.667, "formation_energy_eV_per_atom": -0.244, "structure_is_from": "the Materials Project"}, {"formula": "Zr3Cu8", "space_group": "Pnma", "share_of_atoms": 0.188, "formation_energy_eV_per_atom": -0.181, "structure_is_from": "the Materials Project"}, {"formula": "Zr7Cu10", "space_group": "Cmce", "share_of_atoms": 0.145, "formation_energy_eV_per_atom": -0.183, "structure_is_from": "the Materials Project"}], "energy_above_that_mixture_meV_per_atom": 62}, "notes_on_the_results": {"notes": ["No lower state came from starting with parallel or opposed spins."]}, "run_times": {"relaxation_and_ground_state": ["The learned potential PET-MAD, first guess at the structure, which DFT may not use (9 atoms): 12 s on 4 vCPUs (AMD EPYC).", "r²SCAN single point, 10 runs: from 6 s (9 atoms, 300 k-points, light settings) to 20 s (18 atoms, 150 k-points, spin-polarised, light settings) on 4 vCPUs (Intel Xeon), summing to 98 s.", "r²SCAN single point, 2 runs (18 atoms, spin-polarised, light settings): 32 s (198 k-points) and 41 s (216 k-points) on 16 vCPUs (Intel Xeon).", "r²SCAN relaxation (9 atoms, 275 k-points, 7 steps): 14 s on 4 vCPUs (Intel Xeon).", "r²SCAN relaxation (9 atoms, 735 k-points, 5 steps): 9 s on 16 vCPUs (Intel Xeon).", "r²SCAN single point with band energies (9 atoms, 432 k-points, bands at 144 k-points): 14 s on 16 vCPUs (Intel Xeon).", "Together these used 34 vCPU-minutes."]}}